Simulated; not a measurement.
{"series": "Exchange of OMe in Hf(OMe)4 with a co-reactant, in the gas", "what_changes": "the co-reactant", "about": "These values are gathered from the members' own records, and the series may have further members that aren't given here. A pair of members is compared in the methods that have both. The methods disagree on it if two put it in opposite orders, each by more than any stated margin, and it's otherwise too close to tell if one is within that margin. Signs are counted likewise. A percentage is null where the mean size is within the margin. Agreement between methods doesn't show that they're right.", "quantities": [{"quantity": "the reaction's enthalpy at 298 K, in kJ/mol", "methods_and_checks": ["Single points, in Gaussian bases, on PBE0-D3(BJ) structures, with shared vibrational and spin–orbit terms. CCSD(T) is in a triple-zeta basis, with MP2's correction to quadruple zeta. A member may never have been made. The check that follows covers only the members that are marked as within it. On 30 measured exchange enthalpies (nearly all the mean, per ligand, of replacing all of a centre's halides, methyls or hydrides with HF or water), ωB97M-V is off by a mean of 5 kJ/mol (11%), and passes the marks that were set beforehand."], "members": [{"member": "HF, which leaves F on the centre and gives H–OMe", "ωB97M-V": -48.5, "PBE0-D3(BJ)": -47.0, "r²SCAN-D4": -50.8, "ωB97M(2)": -45.5, "CCSD(T)": -44.3}, {"member": "NH3, which leaves NH2 on the centre and gives H–OMe", "ωB97M-V": 71.2, "PBE0-D3(BJ)": 70.3, "r²SCAN-D4": 73.6, "ωB97M(2)": 73.3, "CCSD(T)": 77.4}, {"member": "H2O, which leaves OH on the centre and gives H–OMe", "ωB97M-V": 7.4, "PBE0-D3(BJ)": 9.2, "r²SCAN-D4": 8.7, "ωB97M(2)": 10.0, "CCSD(T)": 11.1}, {"member": "H2S, which leaves SH on the centre and gives H–OMe", "ωB97M-V": 34.1, "PBE0-D3(BJ)": 27.2, "r²SCAN-D4": 32.3, "ωB97M(2)": 32.9, "CCSD(T)": 38.5}], "agreement": {"margin": 4.0, "all methods": {"on_each_member's_sign": {"agree": 4, "disagree": 0}, "on_each_pair's_order": {"agree": 6, "disagree": 0}}, "PBE0-D3(BJ) against ωB97M-V": {"on_each_member's_sign": {"agree": 4, "disagree": 0}, "on_each_pair's_order": {"agree": 6, "disagree": 0}, "mean_difference": -1.13, "mean_absolute_difference_as_percent_of_the_mean_size": 6.9, "mean_absolute_difference_in_changes_between_members_as_percent_of_their_mean_size": 7.4}, "r²SCAN-D4 against ωB97M-V": {"on_each_member's_sign": {"agree": 4, "disagree": 0}, "on_each_pair's_order": {"agree": 6, "disagree": 0}, "mean_difference": -0.1, "mean_absolute_difference_as_percent_of_the_mean_size": 4.8, "mean_absolute_difference_in_changes_between_members_as_percent_of_their_mean_size": 4.5}, "ωB97M(2) against ωB97M-V": {"on_each_member's_sign": {"agree": 4, "disagree": 0}, "on_each_pair's_order": {"agree": 6, "disagree": 0}, "mean_difference": 1.62, "mean_absolute_difference_as_percent_of_the_mean_size": 5.5, "mean_absolute_difference_in_changes_between_members_as_percent_of_their_mean_size": 3.4}, "CCSD(T) against ωB97M-V": {"on_each_member's_sign": {"agree": 4, "disagree": 0}, "on_each_pair's_order": {"agree": 6, "disagree": 0}, "mean_difference": 4.63, "mean_absolute_difference_as_percent_of_the_mean_size": 11.5, "mean_absolute_difference_in_changes_between_members_as_percent_of_their_mean_size": 2.0}}}, {"quantity": "the saddle point's enthalpy over the separate reactants at 298 K, in kJ/mol", "methods_and_checks": ["Single points, in Gaussian bases, on PBE0-D3(BJ) structures, with shared vibrational and spin–orbit terms. CCSD(T) is in a triple-zeta basis, with MP2's correction to quadruple zeta. A member may never have been made. The check that follows covers only the members that are marked as within it. A check on 9 measured activation energies (of β-hydride elimination from alkyls of B, Al and Ga, and of the decay of SiH4, Si2H6 and GeH4) missed its marks, as only 5 gave a saddle in PBE0. With ωB97M-V added for such saddles, 9 of the same cases give one, and ωB97M-V is off by a mean of 10 kJ/mol (6.3%), and most on Si2H6, whose saddle lies under its products. Its changes between like molecules are 83% off, and too few are clear for a verdict. Any complex of the two reactants isn't calculated here. Where a Lewis acid meets a base such as NH3 or H2O, the barrier from their complex can be higher by 100 kJ/mol or more."], "members": [{"member": "HF, which leaves F on the centre and gives H–OMe", "note": "The saddle lies below the separate reactants, which first bind to each other.", "ωB97M-V": -42.8, "PBE0-D3(BJ)": -42.7, "r²SCAN-D4": -52.0, "ωB97M(2)": -40.4, "CCSD(T)": -38.8}, {"member": "NH3, which leaves NH2 on the centre and gives H–OMe", "note": "In enthalpy the saddle lies below the separate products, so parting those takes more than this barrier.", "ωB97M-V": 35.2, "PBE0-D3(BJ)": 30.4, "r²SCAN-D4": 27.7, "ωB97M(2)": 36.2, "CCSD(T)": 39.3}, {"member": "H2O, which leaves OH on the centre and gives H–OMe", "note": "The saddle lies below the separate reactants, which first bind to each other. In enthalpy the saddle lies below the separate products, so parting those takes more than this barrier.", "ωB97M-V": -9.0, "PBE0-D3(BJ)": -11.1, "r²SCAN-D4": -18.3, "ωB97M(2)": -7.6, "CCSD(T)": -5.9}, {"member": "H2S, which leaves SH on the centre and gives H–OMe", "note": "In enthalpy the saddle lies below the separate products, so parting those takes more than this barrier.", "ωB97M-V": 14.0, "PBE0-D3(BJ)": 2.2, "r²SCAN-D4": -1.4, "ωB97M(2)": 12.8, "CCSD(T)": 15.8}], "agreement": {"margin": 4.0, "all methods": {"on_each_member's_sign": {"agree": 3, "disagree": 0, "too_close_to_tell": 1}, "on_each_pair's_order": {"agree": 6, "disagree": 0}}, "PBE0-D3(BJ) against ωB97M-V": {"on_each_member's_sign": {"agree": 3, "disagree": 0, "too_close_to_tell": 1}, "on_each_pair's_order": {"agree": 6, "disagree": 0}, "mean_difference": -4.65, "mean_absolute_difference_as_percent_of_the_mean_size": 18.6, "mean_absolute_difference_in_changes_between_members_as_percent_of_their_mean_size": 14.9}, "r²SCAN-D4 against ωB97M-V": {"on_each_member's_sign": {"agree": 3, "disagree": 0, "too_close_to_tell": 1}, "on_each_pair's_order": {"agree": 6, "disagree": 0}, "mean_difference": -10.4, "mean_absolute_difference_as_percent_of_the_mean_size": 41.0, "mean_absolute_difference_in_changes_between_members_as_percent_of_their_mean_size": 9.3}, "ωB97M(2) against ωB97M-V": {"on_each_member's_sign": {"agree": 4, "disagree": 0}, "on_each_pair's_order": {"agree": 6, "disagree": 0}, "mean_difference": 0.9, "mean_absolute_difference_as_percent_of_the_mean_size": 5.9, "mean_absolute_difference_in_changes_between_members_as_percent_of_their_mean_size": 4.4}, "CCSD(T) against ωB97M-V": {"on_each_member's_sign": {"agree": 4, "disagree": 0}, "on_each_pair's_order": {"agree": 6, "disagree": 0}, "mean_difference": 3.25, "mean_absolute_difference_as_percent_of_the_mean_size": 12.9, "mean_absolute_difference_in_changes_between_members_as_percent_of_their_mean_size": 3.0}}}]}